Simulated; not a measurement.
{"material": "amorphous SiO₂/largely crystalline HfO₂ with an oxide layer of 75% Sn and 25% Sr", "family": "dipole layers between amorphous silica and largely crystalline hafnia", "design": {"dopant": "Sr", "codopant": "Sn", "share": 75}, "added_cations_1e14_per_cm2": {"Sn": 5.44, "Sr": 1.81}, "method": "Learned potentials made this structure. NEP89 quenched the two films, and PET-MAD relaxed them, and then, with every mass set to 25 u, melted the middle of the stack at 5000 K, held it at 3200 K for 4.5 ps, cooled it to 1400 K in 9 ps and then to 100 K, and relaxed it. r²SCAN at 500 eV (PAW, Γ point, dipole correction) then relaxed it for up to 12 steps, towards 0.12 eV/Å. Atoms tagged 0 stayed where the potentials put them, and those tagged 2 moved as one body. The undoped stacks' and crystalline oxides' values were calculated beforehand in the DFT code, with the same PAW files. A threshold shift is the vacuum step of a blank, which is the same stack with a layer of HfO₂, less this stack's.", "check_against_measurements": "This method missed its check: for six elements, differences between mean shifts were 0.32 V off, where 0.25 was allowed and predicting no change gives 0.44. That supports a large change's direction, and not its size. The other quantities are unchecked. No measured shift was compared for Sn. Measured with Sr alone, in other stacks: the most negative of five caps of unknown dose (Kirsch et al., Applied Physics Letters, 2008), whose shifts were 0.25 to 0.6 V in size (Sivasubramani et al., VLSI Symposium 2007).", "limits": "There is no silicon channel, gate metal or fixed charge, and the layer was put at the interface by hand. The potentials have no explicit long-range electrostatics. PET-MAD's energies favour large dipoles more than r²SCAN's do, so it probably exaggerates differences between layers. The slab's free faces can set its gap. The melt's height is fixed by an assumed volume for each oxide, which the added thickness mostly repeats.", "note": "This is one small glass. Its step scatters from glass to glass by 0.6 to 1.2 V, depending on the layer, so only the mean of many is a prediction. A state's shares are as the DFT code divides it among the atoms, and another division would give other shares.", "zero_of_the_shifts": "The blank only adds HfO₂ to HfO₂, which should shift nothing, yet its vacuum step lies 0.26 ± 0.05 V from that of the stack with no layer, for an unknown cause. So the zero of these shifts is unsure by about that much, and those from the blank were mostly more negative than the measured ones.", "threshold_shift_of_all_cells_V": {"mean": -0.288, "standard_error": 0.073, "cells": 123, "mean_from_the_stack_with_no_layer": -0.022}, "r2SCAN": {"vacuum_step_hafnia_less_silica_eV": -1.238, "slab_gap_eV": 2.256, "highest_filled_state_shares": {"Si": 0.04, "O": 0.94, "Hf": 0.0, "Sn": 0.0, "Sr": 0.02}, "lowest_empty_state_shares": {"Si": 0.03, "O": 0.59, "Hf": 0.1, "Sn": 0.27, "Sr": 0.01}, "threshold_shift_V": -0.135, "largest_force_left_eV_per_angstrom": 0.061, "dopants": {"Sn": {"effective_coordination_number": 5.35, "oxygen_bond_angstrom": 2.062, "share_of_its_oxygens_on_Si": 0.31, "share_of_its_oxygens_on_Hf": 0.69}, "Sr": {"effective_coordination_number": 5.48, "oxygen_bond_angstrom": 2.592, "share_of_its_oxygens_on_Si": 0.82, "share_of_its_oxygens_on_Hf": 0.18}}, "Si_O_Si_bridges": 42, "oxygens_on_one_Si": 12, "O_O_bonds": 0}, "structure_from_the_learned_potentials": {"cell_angstrom": [10.5, 10.5, 29.0], "elements": "Si Si Si O Si O Si O O O O Si Si Si Si O O Si O Si Si O O Si O Si O O Si O O Si O Si O Si Si O Si Si Si O O O O O O O O Si O O O O Si O O O O O O O O O O O O O O O O O O Hf Hf O O O O O O O O O Hf O O O O O O O O Hf O O O Hf O Hf O O Hf O Hf Hf Hf O O O Hf O O Hf Hf O O Hf O O Hf Hf O O O Hf Hf O O Hf Hf O Hf O O O O Hf Hf O O Hf O O Sn Sn O O O Sn Sn O O O O O Sn Sr O Sr O Sn O O O O", "tags": "1011110001110111010111011010011010000100011100000101010010010000010101112111121121112221222121112212112211222222221122221121211112112121121212211111111111111111111111", "positions_angstrom": [[0.716, 7.974, 14.216], [4.583, 10.281, 6.098], [5.58, 4.654, 12.167], [0.674, 1.044, 11.12], [5.462, 7.445, 11.157], [8.521, 3.949, 10.011], [7.96, 3.932, 8.484], [3.571, 0.845, 5.341], [2.392, 4.998, 7.603], [10.408, 7.721, 12.825], [5.772, 7.085, 9.608], [9.909, 0.113, 10.765], [2.43, 1.911, 5.858], [5.746, 2.917, 14.436], [2.905, 4.697, 10.898], [2.98, 0.854, 9.915], [4.439, 0.126, 7.701], [9.089, 6.912, 12.3], [9.932, 1.533, 7.357], [8.474, 3.922, 11.626], [2.165, 1.665, 11.118], [2.491, 5.499, 12.278], [4.771, 2.489, 8.879], [3.196, 6.85, 12.858], [4.476, 4.25, 11.064], [3.667, 1.329, 8.503], [2.96, 5.82, 9.739], [2.744, 3.464, 5.429], [8.448, 7.494, 6.655], [8.067, 7.269, 13.546], [2.224, 7.878, 13.636], [3.612, 7.319, 6.386], [9.404, 4.943, 16.263], [7.721, 10.218, 5.917], [0.664, 5.128, 5.737], [2.115, 6.365, 8.434], [6.062, 6.389, 8.124], [9.072, 2.644, 12.393], [2.249, 4.91, 5.978], [8.604, 1.15, 8.21], [9.87, 1.815, 5.753], [2.084, 3.296, 10.754], [10.388, 9.278, 9.959], [6.059, 6.171, 12.006], [9.361, 3.34, 5.416], [0.924, 1.578, 5.288], [7.606, 2.42, 8.026], [9.434, 7.773, 7.933], [8.337, 8.736, 5.615], [9.995, 7.771, 9.462], [4.711, 6.505, 7.264], [4.998, 4.042, 13.528], [7.852, 10.403, 7.53], [10.495, 6.925, 18.053], [9.651, 4.77, 6.159], [9.295, 4.494, 7.732], [0.759, 6.778, 9.265], [6.132, 10.405, 5.572], [3.072, 6.178, 5.329], [6.855, 3.742, 11.815], [4.128, 8.732, 5.799], [7.008, 7.414, 7.349], [8.808, 6.131, 5.825], [6.715, 4.896, 8.114], [2.352, 7.602, 7.395], [7.014, 3.706, 15.057], [8.712, 0.802, 5.174], [4.343, 6.583, 13.973], [2.51, 1.845, 7.485], [8.88, 0.904, 9.77], [6.135, 8.727, 11.933], [9.1, 5.271, 12.274], [8.659, 1.638, 23.753], [0.657, 8.688, 17.168], [8.671, 10.294, 19.719], [4.519, 3.077, 18.085], [4.748, 10.5, 18.205], [8.628, 3.389, 21.798], [2.007, 1.867, 16.707], [2.324, 7.354, 16.748], [0.974, 8.624, 23.826], [4.429, 8.861, 20.169], [7.4, 1.636, 19.72], [2.067, 4.277, 18.24], [4.783, 5.126, 22.283], [8.662, 8.63, 23.762], [8.626, 10.378, 21.806], [4.696, 8.955, 15.111], [5.903, 3.38, 21.986], [3.413, 1.631, 23.765], [8.632, 6.888, 21.797], [4.56, 1.679, 20.157], [0.658, 6.883, 21.997], [3.283, 3.447, 19.708], [9.889, 0.04, 17.744], [9.836, 5.072, 20.118], [3.414, 8.622, 23.753], [7.372, 6.88, 23.379], [0.835, 9.34, 15.155], [10.039, 5.134, 22.284], [2.076, 1.749, 19.689], [7.525, 9.939, 14.495], [7.367, 3.384, 23.379], [3.38, 6.86, 21.805], [8.776, 6.808, 19.639], [3.287, 0.001, 19.677], [10.039, 8.629, 22.296], [3.373, 10.383, 21.808], [3.374, 3.371, 21.799], [3.412, 5.117, 23.759], [10.039, 1.632, 22.291], [0.972, 1.632, 23.821], [0.969, 5.132, 23.817], [7.37, 10.382, 23.387], [5.839, 8.757, 18.788], [9.068, 8.548, 16.469], [0.651, 3.382, 22.0], [2.124, 10.378, 23.396], [6.223, 8.627, 23.81], [0.652, 10.379, 22.013], [8.527, 3.496, 19.693], [5.885, 5.294, 18.431], [6.218, 5.131, 23.808], [9.104, 1.53, 15.223], [8.659, 5.138, 23.75], [8.439, 6.743, 15.955], [8.391, 3.182, 16.379], [7.163, 3.691, 17.985], [7.326, 8.407, 20.009], [2.122, 6.874, 23.39], [8.28, 10.419, 16.346], [7.344, 9.99, 18.094], [4.782, 1.631, 22.289], [9.843, 8.661, 20.075], [6.22, 1.637, 23.812], [9.897, 1.469, 20.124], [5.091, 7.193, 17.904], [4.79, 8.626, 22.286], [0.726, 1.548, 18.229], [5.898, 10.381, 22.002], [7.683, 6.541, 17.851], [2.123, 3.378, 23.388], [5.904, 6.876, 21.988], [4.613, 4.968, 19.992], [8.272, 1.105, 13.395], [5.935, 1.653, 18.386], [6.314, 1.675, 13.488], [6.503, 7.114, 15.53], [3.889, 7.576, 11.564], [3.262, 3.512, 16.464], [0.964, 5.588, 16.869], [9.709, 2.907, 17.991], [1.934, 4.604, 15.485], [3.035, 1.389, 12.434], [4.524, 2.336, 15.358], [0.116, 6.903, 15.295], [4.283, 7.062, 15.969], [5.277, 1.712, 11.03], [4.572, 5.136, 16.626], [3.008, 0.332, 14.664], [8.983, 7.269, 10.683], [6.315, 8.357, 13.937], [7.03, 1.519, 16.7], [7.322, 5.211, 19.942], [1.789, 9.929, 18.373], [9.056, 10.311, 12.122]]}, "structure_after_r2SCAN": {"cell_angstrom": [10.5, 10.5, 29.0], "elements": "Si Si Si O Si O Si O O O O Si Si Si Si O O Si O Si Si O O Si O Si O O Si O O Si O Si O Si Si O Si Si Si O O O O O O O O Si O O O O Si O O O O O O O O O O O O O O O O O O Hf Hf O O O O O O O O O Hf O O O O O O O O Hf O O O Hf O Hf O O Hf O Hf Hf Hf O O O Hf O O Hf Hf O O Hf O O Hf Hf O O O Hf Hf O O Hf Hf O Hf O O O O Hf Hf O O Hf O O Sn Sn O O O Sn Sn O O O O O Sn Sr O Sr O Sn O O O O", "tags": "1011110001110111010111011010011010000100011100000101010010010000010101112111121121112221222121112212112211222222221122221121211112112121121212211111111111111111111111", "positions_angstrom": [[0.893, 7.855, 14.085], [4.583, 10.281, 6.098], [5.662, 4.644, 12.237], [0.746, 1.046, 11.046], [5.594, 7.383, 11.166], [8.569, 3.909, 9.977], [7.96, 3.932, 8.484], [3.571, 0.845, 5.341], [2.392, 4.998, 7.603], [10.647, 7.638, 12.652], [5.858, 7.014, 9.628], [10.036, 0.066, 10.661], [2.43, 1.911, 5.858], [5.992, 2.649, 14.277], [2.95, 4.706, 10.841], [3.031, 0.802, 9.903], [4.439, 0.126, 7.701], [9.315, 6.821, 12.194], [9.932, 1.533, 7.357], [8.567, 3.872, 11.581], [2.242, 1.646, 11.091], [2.374, 5.528, 12.141], [4.771, 2.489, 8.879], [3.238, 6.754, 12.767], [4.534, 4.372, 11.119], [3.667, 1.329, 8.503], [3.03, 5.838, 9.69], [2.744, 3.464, 5.429], [8.448, 7.494, 6.655], [8.358, 7.158, 13.484], [2.416, 7.912, 13.539], [3.612, 7.319, 6.386], [9.681, 4.686, 15.977], [7.721, 10.218, 5.917], [0.664, 5.128, 5.737], [2.115, 6.365, 8.434], [6.062, 6.389, 8.124], [9.162, 2.566, 12.29], [2.249, 4.91, 5.978], [8.604, 1.15, 8.21], [9.87, 1.815, 5.753], [2.2, 3.269, 10.697], [10.529, 9.252, 9.847], [6.196, 6.167, 12.115], [9.361, 3.34, 5.416], [0.924, 1.578, 5.288], [7.606, 2.42, 8.026], [9.434, 7.773, 7.933], [8.337, 8.736, 5.615], [10.045, 7.758, 9.419], [4.711, 6.505, 7.264], [5.135, 3.782, 13.488], [7.852, 10.403, 7.53], [10.759, 6.53, 17.817], [9.651, 4.77, 6.159], [9.295, 4.494, 7.732], [0.761, 6.712, 9.258], [6.132, 10.405, 5.572], [3.072, 6.178, 5.329], [6.949, 3.774, 11.801], [4.128, 8.732, 5.799], [7.008, 7.414, 7.349], [8.808, 6.131, 5.825], [6.715, 4.896, 8.114], [2.352, 7.602, 7.395], [7.308, 3.428, 14.808], [8.712, 0.802, 5.174], [4.253, 6.177, 13.858], [2.51, 1.845, 7.485], [8.932, 0.855, 9.749], [6.304, 8.673, 11.87], [9.31, 5.188, 12.173], [9.076, 1.305, 23.432], [0.912, 8.362, 17.089], [9.024, 9.974, 19.415], [4.916, 2.781, 17.81], [5.103, 10.153, 17.872], [9.045, 3.056, 21.478], [2.341, 1.539, 16.455], [2.554, 7.028, 16.53], [1.391, 8.291, 23.506], [4.864, 8.543, 19.853], [7.774, 1.32, 19.409], [2.415, 3.935, 17.962], [5.2, 4.794, 21.962], [9.079, 8.298, 23.442], [9.043, 10.045, 21.486], [4.915, 8.648, 14.914], [6.32, 3.047, 21.666], [3.83, 1.298, 23.444], [9.048, 6.556, 21.477], [4.966, 1.333, 19.836], [1.075, 6.55, 21.677], [3.664, 3.115, 19.413], [10.244, -0.255, 17.524], [10.203, 4.735, 19.808], [3.831, 8.289, 23.432], [7.789, 6.547, 23.058], [0.939, 9.155, 15.106], [10.455, 4.802, 21.964], [2.486, 1.417, 19.406], [7.78, 9.751, 14.334], [7.784, 3.051, 23.058], [3.796, 6.527, 21.484], [9.11, 6.463, 19.334], [3.684, -0.339, 19.38], [10.456, 8.297, 21.975], [3.79, 10.05, 21.488], [3.791, 3.038, 21.478], [3.829, 4.785, 23.438], [10.456, 1.299, 21.97], [1.389, 1.3, 23.501], [1.386, 4.8, 23.496], [7.787, 10.049, 23.066], [6.229, 8.402, 18.45], [9.292, 8.22, 16.323], [1.068, 3.049, 21.68], [2.54, 10.045, 23.076], [6.64, 8.295, 23.49], [1.069, 10.047, 21.692], [8.887, 3.178, 19.39], [6.197, 4.939, 18.139], [6.634, 4.798, 23.488], [9.473, 1.284, 14.961], [9.076, 4.806, 23.429], [8.682, 6.466, 15.682], [8.736, 2.902, 16.1], [7.523, 3.382, 17.696], [7.717, 8.12, 19.699], [2.539, 6.541, 23.069], [8.692, 10.148, 16.103], [7.671, 9.736, 17.803], [5.199, 1.299, 21.968], [10.247, 8.344, 19.675], [6.637, 1.304, 23.491], [10.29, 1.158, 19.823], [5.334, 6.845, 17.672], [5.207, 8.293, 21.966], [1.085, 1.246, 17.999], [6.315, 10.048, 21.682], [7.904, 6.262, 17.583], [2.54, 3.045, 23.067], [6.321, 6.544, 21.668], [4.985, 4.637, 19.716], [8.467, 0.964, 13.232], [6.295, 1.302, 18.077], [6.516, 1.446, 13.262], [6.696, 6.788, 15.271], [4.026, 7.5, 11.549], [3.542, 3.208, 16.217], [1.23, 5.28, 16.566], [10.074, 2.607, 17.683], [2.169, 4.241, 15.224], [3.116, 1.357, 12.396], [4.838, 1.985, 15.211], [0.364, 6.65, 15.042], [4.524, 6.74, 15.766], [5.324, 1.754, 10.995], [4.851, 4.806, 16.361], [3.212, 0.047, 14.504], [9.047, 7.26, 10.636], [6.584, 8.21, 13.821], [7.407, 1.232, 16.41], [7.683, 4.88, 19.648], [2.146, 9.602, 18.14], [9.248, 10.159, 12.018]]}, "run_times": ["melt and quench of 2 cells with the learned potential PET-MAD, 64 runs (166 atoms): 2,169 to 5,450 s each on 4 vCPUs (AMD EPYC, Intel Xeon).", "r²SCAN relaxation, 127 runs (166 atoms): 110 to 1,096 s each on 16 vCPUs (AMD EPYC, Intel Xeon).", "HSE06 single point, 4 runs (166 atoms): 696 to 1,161 s each on 16 vCPUs (Intel Xeon)."]}